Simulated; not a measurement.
{"formula": "Ti5Si3", "space_group": "P6_3/mcm", "property": "a calculation that gave no result", "of": "the elastic constants, and the bulk, shear and Young's moduli, in a hybrid", "method": {"name": "small strains in a hybrid, starting from the crystal as relaxed in r²SCAN0", "program": "dft", "in_general": "The crystal is strained slightly along each independent direction, in the hybrid that relaxed it and its own magnetic order. Each cell's atoms are relaxed on a coarse k-mesh, and r²SCAN's change of stress on a fine one corrects for that, except in a magnetic or correlated insulator, or where a strain nearly closes r²SCAN's gap. The moduli are Hill's means at 0 K. The DFT code relaxes the crystal and each strained cell's atoms, and gives the stresses. Our own scripts combine them and fit the constants."}, "notes": ["Its times may leave out other runs that it had begun."], "structure": {"cell": {"a": 7.397, "c": 5.101}, "sites": [["Ti", "4d", "1/3", "2/3", 0], ["Ti", "6g", 0.2504, 0, 0.25], ["Si", "6g", 0.6087, 0, 0.25]], "relaxed_in": "r²SCAN0", "starting_structure": "a measured one from the Crystallography Open Database"}, "notes_on_the_results": {"notes": ["The electrons did not reach self-consistency."]}, "run_times": {"this_calculation": ["r²SCAN relaxation in a fixed cell for the elastic constants, 10 runs (16 atoms, 704 k-points, spin-polarised): from 54 s (4 steps) to 4.2 min (5 steps) on 16 vCPUs (AMD EPYC), summing to 20 min.", "r²SCAN0 relaxation in a fixed cell for the elastic constants, with its SCF unconverged, 2 runs (16 atoms, 36 k-points, spin-polarised): 77 s to 2.2 min each on 16 vCPUs (AMD EPYC).", "Together these used 6.3 vCPU-hours."]}}